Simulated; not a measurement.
{"formula": "HfZr5Si4", "space_group": "P4/m", "property": "relaxed structure and formation energy", "method": {"name": "r²SCAN", "program": "dft", "known_error": "On alloys and other crystals with few anions or none in our tests, it missed measured formation enthalpies by 0.05 eV per atom and volumes by 1.5% on average. Its competing phases and elements may have used one too. Put on one zero, their energies agreed within 0.13 meV per atom in nine of ten, but about one magnetic run in fifty ended in another state."}, "notes": ["A learned potential took the relaxation's first steps, and DFT finished it. No distortion of lower symmetry was looked for, except any that an order of spins or orbitals brings, so the crystal may be unstable against one.", "The values with spin–orbit coupling rest on a further run, with no atom moved. All the others leave it out.", "The hull is built from a list of measured and predicted phases of these elements, in the same method. Most of those were relaxed by a learned potential and then loosely by DFT, which in a few left the potential's cell as it was.", "In our tests the cohesive energies of 22 transition metals missed by 0.4 eV per atom on average, and a compound carries its elements' errors in proportion.", "The states at the Fermi level are averaged over about 0.1 eV.", "A label such as Zr1 counts that element's sites, in the structure's order.", "The formation energy is relative to hcp Hf, ω-Zr (lower in r²SCAN than its usual form) and diamond Si.", "Our list of phases has no other structure of this formula, so none was compared."], "structure": {"cell": {"a": 7.08, "c": 3.709}, "sites": [["Hf", "1a", 0, 0, 0], ["Zr", "1c", 0.5, 0.5, 0], ["Zr", "4k", 0.1732, 0.3261, 0.5], ["Si", "4j", 0.1218, 0.6235, 0]], "relaxed_in": "r²SCAN", "before_relaxation": {"source": "a calculated one, made by putting other elements into a structure from the Materials Project or the Crystallography Open Database and relaxing it with the learned potential PET-OMat", "space_group": "P4/m", "cell": {"a": 7.07, "c": 3.727}, "sites": [["Hf", "1a", 0, 0, 0], ["Zr", "1c", 0.5, 0.5, 0], ["Zr", "4k", 0.1738, 0.3251, 0.5], ["Si", "4j", 0.1225, 0.6234, 0]]}}, "values": {"formation_energy_eV_per_atom": -0.92, "energy_above_hull_meV_per_atom": 0, "cohesive_energy_eV_per_atom": 6.27, "band_gap_eV": 0.0, "states_at_fermi_level_per_eV_per_atom": 0.72, "unenhanced_sommerfeld_coefficient_mJ_per_K2_per_mol_of_atoms": 1.7, "density_g_per_cm3": 6.67, "volume_Å3_per_atom": 18.59, "magnetic_order": "none", "formation_energy_with_spin_orbit_eV_per_atom": -0.92, "band_gap_with_spin_orbit_eV": 0.0, "states_at_fermi_level_with_spin_orbit_per_eV_per_atom": 0.73, "dimensions_of_bonding": 3, "is_polar": false, "nearest_neighbours_Å": {"Si–Si": 2.46, "Zr–Si": 2.76, "Hf–Si": 2.8}, "neighbours": {"Hf": "4 Si at 2.80 Å, 8 Zr at 3.21 Å and 2 Hf at 3.71 Å", "Zr1": "4 Si at 2.82 Å and 10 Zr (8 at 3.21 and 2 at 3.71 Å)", "Zr2": "6 Si (2 at 2.76, 2 at 2.82 and 2 at 2.83 Å), 2 Hf at 3.21 Å and 9 Zr at 3.21 to 3.71 Å", "Si": "1 Si at 2.46 Å, 7 Zr (2 at 2.76, 3 at 2.82 and 2 at 2.83 Å) and 1 Hf at 2.80 Å"}, "lowest_mixture_of_other_formulas": [{"formula": "Zr3Si2", "space_group": "P4/mbm", "share_of_atoms": 0.5, "formation_energy_eV_per_atom": -0.928, "structure_is_from": "the Materials Project"}, {"formula": "HfZr2Si2", "space_group": "P4/mbm", "share_of_atoms": 0.5, "formation_energy_eV_per_atom": -0.911, "structure_is_from": "OQMD"}], "energy_above_that_mixture_meV_per_atom": 0}, "notes_on_the_results": {"notes": ["No lower state came from starting with parallel spins. The first, coarse run had moments, which died in the relaxation."]}, "run_times": {"relaxation_and_ground_state": ["The learned potential PET-MAD, first guess at the structure, which DFT may not use (10 atoms): 10 s on 4 vCPUs (AMD EPYC).", "r²SCAN single point, 5 runs (10 atoms): from 9 s (48 k-points, spin-polarised) to 29 s (180 k-points, spin-polarised, light settings) on 4 vCPUs (AMD EPYC), summing to 82 s.", "r²SCAN relaxation, 2 runs (10 atoms, 192 k-points, spin-polarised, 5 steps): 17 to 19 s each on 16 vCPUs (AMD EPYC).", "r²SCAN single point with band energies (10 atoms, 224 k-points, bands at 176 k-points): 13 s on 16 vCPUs (AMD EPYC).", "r²SCAN single point with density of states (10 atoms, 108 k-points, 864-point k-mesh for the density of states): 6 s on 16 vCPUs (AMD EPYC).", "r²SCAN+SOC single point with density of states (10 atoms, 108 k-points, 864-point k-mesh for the density of states): 25 s on 16 vCPUs (AMD EPYC).", "Together these used 27 vCPU-minutes."]}}